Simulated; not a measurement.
{"formula": "NbCoNi6", "space_group": "C2/m", "property": "electric field gradients and quadrupole couplings", "method": {"name": "r²SCAN", "program": "our DFT code", "known_error": "In our tests on 74 crystals, none a known magnet or with a U, 83 quadrupole couplings lay typically 10% from the measured ones, but small ones can be far off, and in four salts with nearly degenerate d orbitals Fe's Mössbauer splittings were mostly 1.6 to 3 times too large."}, "notes": ["The gradients are for atoms at rest. Vzz is the tensor's principal value of largest size. A coupling is the size of eQVzz/h, for the isotope's tabulated quadrupole moment Q (Stone, IAEA, INDC(NDS)-0833, 2021). A site's number counts its element's sites in the structure's order.", "The gradients are those of the magnetic state, whose order, uneven filling of the orbitals or slight distortion can give a site a gradient or an asymmetry that the structure's symmetry forbids. Where it makes a site's atoms differ, the largest is given. An NQR line leaves out the hyperfine field of that order, which would split it.", "The remaining notes are on the crystal's structure and ground state.", "r²SCAN puts the magnetic metals Cr, Fe and Co too low in energy beside many of their compounds, so one that has been made can seem unstable, most of all where that element is among its competing phases.", "r²SCAN can give a metal moments that are too large, or that the real one lacks, and can choose the wrong order."], "caution": "Some of these results are doubtful; see the notes after them.", "values": {"sites": {"Nb": {"Vzz_1e21_V_per_m2": -1.58, "asymmetry": 0.13, "Vzz_axis": "along b", "isotope": "93Nb", "quadrupole_coupling_size_MHz": 12.2, "highest_NQR_line_MHz": 2.03}, "Co": {"Vzz_1e21_V_per_m2": 4.61, "asymmetry": 0.24, "isotope": "59Co", "quadrupole_coupling_size_MHz": 46.8, "highest_NQR_line_MHz": 9.97}, "Ni1": {"Vzz_1e21_V_per_m2": 0.69, "asymmetry": 0.52, "isotope": "61Ni", "quadrupole_coupling_size_MHz": 2.7, "highest_NQR_line_MHz": 1.41}, "Ni2": {"Vzz_1e21_V_per_m2": 0.6, "asymmetry": 0.39, "isotope": "61Ni", "quadrupole_coupling_size_MHz": 2.36, "highest_NQR_line_MHz": 1.21}, "Ni3": {"Vzz_1e21_V_per_m2": -3.25, "asymmetry": 0.05, "isotope": "61Ni", "quadrupole_coupling_size_MHz": 12.7, "highest_NQR_line_MHz": 6.36}}}, "structure": {"cell": {"a": 7.956, "b": 3.563, "c": 7.166, "beta": 116.46}, "sites": [["Nb", "2a", 0, 0, 0], ["Co", "2c", 0, 0, 0.5], ["Ni", "4i", 0.2459, 0, 0.8631], ["Ni", "4i", 0.2535, 0, 0.3843], ["Ni", "4i", 0.4978, 0, 0.2537]], "relaxed_in": "r²SCAN", "starting_structure": "a calculated one from the Alexandria database"}, "ground_state": {"method": "r²SCAN", "program": "our DFT code", "energy_above_hull_meV_per_atom": 59, "magnetic_order": "ferromagnetic", "kind_of_order_is_decided_in_this_method": false}, "notes_on_the_results": {"notes": ["By Löwdin's projections, Nb's d orbitals hold 4.49 electrons, and dxy + dx²−y² − (dxz + dyz)/2 − dz² is +0.03, with z along the axis of Vzz. These counts move charge from anions to cations, so they compare only between sites with like neighbours, and to about 0.03 electron. A positive imbalance makes Vzz more positive, but uneven p orbitals, which aren't counted, often outweigh it.", "The gradient at Ni1, Ni2 and Ni3 is less sure than the known error says. In our repeats of gradients over 0.3 × 10²¹ V/m² that passed our other checks, our DFT code's and VASP's sizes differed by over a quarter at 17 of 48 sites of Ni and 12 of 44 of Ir, against 4% of all others.", "At Co, Ni1, Ni2 and Ni3, a coarser mesh of k-points may change the gradient by up to a quarter, or by 0.04 × 10²¹ V/m² where it is small.", "The remaining notes are on the crystal's structure and ground state.", "The magnetic order is undecided, since the lowest states are too close to rank with confidence."]}, "run_times": {"this_property": ["Our DFT code, r²SCAN single point with electric field gradients, 2 runs (8 atoms, spin-polarised): 3.2 min (5,184 k-points) and 3.4 min (2,268 k-points) on 16 vCPUs.", "Our DFT code, r²SCAN single point (8 atoms, 1,176 k-points, spin-polarised): 55 s on 16 vCPUs (AMD EPYC).", "Together these used 2.0 vCPU-hours."]}}